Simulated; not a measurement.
{"formula": "W3MoTe2Se6", "space_group": "P3m1", "property": "refractive index and optical absorption", "method": {"name": "r²SCAN+rVV10 by independent particles, moved to HSE06's gap, without excitons, local fields, phonons or spin–orbit coupling", "program": "dft", "known_error": "In our tests on 54 crystals with direct gaps over 1.2 eV, it missed the refractive index measured below the gap by 3% on average, while Abbe numbers were about a quarter too high, and absorption near the edge was often only half the measured."}, "notes": ["Local fields would lower the index and the absorption most for light polarised perpendicular to its layers. In our tests on four layered semiconductors, that index less the one within the layers was 0.2 to 0.6 too high, so a large birefringence may be half the real one, and a small one many times too small or of the wrong sign. If p, d or f levels of W and Te form a band edge, spin–orbit coupling mixes them, which can brighten a weak or forbidden transition, though not one that parity forbids, and can shrink the spread between polarisations.", "The remaining notes are on the crystal's structure and ground state.", "Without spin–orbit coupling, a narrow gap in r²SCAN+rVV10 of a compound of Sb, Te, Hg or Tl can be too wide as well as too narrow.", "With spin–orbit coupling a gap in r²SCAN+rVV10 is usually too narrow, so it needn't be nearer the real one than the gap without."], "caution": "Some of these results are doubtful; see the notes after them.", "structure": {"cell": {"a": 3.357, "c": 26.826}, "sites": [["W", "1a", 0, 0, 0], ["W", "1a", 0, 0, 0.4993], ["W", "1b", "1/3", "2/3", 0.7425], ["Mo", "1b", "1/3", "2/3", 0.2566], ["Te", "1b", "1/3", "2/3", 0.0699], ["Te", "1b", "1/3", "2/3", 0.9301], ["Se", "1a", 0, 0, 0.1954], ["Se", "1a", 0, 0, 0.3177], ["Se", "1a", 0, 0, 0.6812], ["Se", "1a", 0, 0, 0.8039], ["Se", "1b", "1/3", "2/3", 0.438], ["Se", "1b", "1/3", "2/3", 0.5607]], "relaxed_in": "r²SCAN+rVV10", "starting_structure": "a calculated one from the Alexandria database"}, "values": {"refractive_index_at_long_wavelengths": 3.65, "electronic_permittivity": 13.3, "refractive_index_at_589_nm": 4.24, "refractive_index_at_589_nm_by_polarisation": {"across c": 4.56, "along c": 3.52}, "birefringence_at_long_wavelengths": 0.745, "birefringence_at_589_nm": 1.049, "abbe_number": null, "onset_of_direct_absorption_at_1_per_μm_eV": 1.47, "onset_above_band_gap_eV": 0.57, "onset_of_direct_absorption_at_10_per_μm_eV": 1.81, "direct_absorption_at_589_nm_per_μm": 14, "efficiency_of_an_ideal_solar_cell_0.5_μm_thick_by_direct_absorption_percent": 17.5}, "ground_state": {"method": "r²SCAN+rVV10", "program": "dft", "energy_above_hull_meV_per_atom": 45, "magnetic_order": "none"}, "notes_on_the_results": {"notes": ["Every transition is moved up by 0.27 eV, which makes the least direct gap 0.90 eV, as in HSE06. That is also its band gap.", "The transition across r²SCAN+rVV10's least direct gap, at K, is forbidden or nearly so: its Kane energy 2|p|²/m is under 0.01 eV. The first transition at that point whose mean Kane energy is 1 eV or more lies 0.82 eV higher.", "Direct absorption that is under 1 per μm, but can still matter in a thick piece, begins at the least direct gap of 0.90 eV.", "Some polarisation reaches 1 per μm at 1.46 eV, and at 1.87 eV all of them do, a spread of 0.40 eV. By axis, it is first reached at 1.46 eV across c and 1.87 eV along c.", "Up to 8 eV, the mean ε₂, smoothed by 0.1 eV, has peaks of 16 at 3.0 eV and 16 at 4.8 eV.", "Light of 589 nm lies above the direct gap, so the index there is the real part of a complex one, which we haven't tested and which can change fast with the wavelength. The mean index rises by 0.2502 from 656 to 486 nm, for an Abbe number of 13.0, which doesn't count, since the crystal absorbs at or near those wavelengths.", "Sunlight (AM1.5G) offers 52.1 mA/cm² above the band gap of 0.90 eV, of which a film 500 nm thick on a mirror, with no reflection at its front, absorbs 31.6. With only the radiative loss of a perfect absorber with that gap, a film's efficiency would be 17.5%.", "Spin–orbit coupling, which is left out, narrows the least direct gap by 0.30 eV, and may move the onsets by as much. A solar cell's efficiency could be far from this one.", "The onsets share the error of HSE06's gap. In our tests on 27 semiconductors to which it gave under 1 eV, HSE06 missed the measured gap by 0.2 eV on average.", "The remaining notes are on the crystal's structure and ground state.", "Another structure of this formula, one from the Materials Project in space group P-6m2, lies 20 meV per atom below the crystal."]}, "run_times": {"this_property": ["HSE06 single point with band energies (12 atoms, 64 k-points, bands at 5 k-points): 64 s on 16 vCPUs (AMD EPYC).", "HSE06 single point (12 atoms, 64 k-points): 31 s on 16 vCPUs (AMD EPYC).", "r²SCAN+rVV10 single point with independent-particle optics (12 atoms, 144 k-points, 162 bands, k·p interpolation between the k-points): 80 s on 4 vCPUs (AMD EPYC).", "r²SCAN+rVV10 single point with independent-particle optics (12 atoms, 144 k-points, 1 k-point for the optics, 38 empty bands): 76 s on 4 vCPUs (AMD EPYC).", "Together these used 36 vCPU-minutes."]}}